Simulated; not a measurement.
{"step": "Al(C2H5)2F* → Al(C2H5)2* + F*", "face": "CoAl(110)", "about": "Part of a network of reactions for the thermal atomic layer deposition of CoAl on itself. The slab was cut from the crystal at rev-vdW-DF2's lattice (a = 2.839 Å), and is 6.2 Å thick, with its lowest 50% of atoms held and Al and Co outermost. It's the face that NiAl and RhAl have lowest in rev-vdW-DF2, and its surface energy is 5% above that of CoAl's own lowest, (210), at the middle of the film's range of chemical potentials. In rev-vdW-DF2's tests of this slab with Cl, CO and an adatom, a finer k-mesh than the energies' moved an energy of adsorption by up to 0.02 eV (0.8%), a wider cell (where the site was the same) by 0.006 eV (0.3%), and more held layers by 0.04 eV (1.9%), where the percentages are of those energies' mean size. The clean slab has no moment in rev-vdW-DF2, but r²SCAN+rVV10 has a magnetic state that is 41 meV an atom lower, which isn't used.", "method": "Plane-wave PAW DFT in our DFT code. rev-vdW-DF2 made the structures and vibrations, from starts that learned potentials proposed, and r²SCAN+rVV10, optB88-vdW and RPBE are single points on those structures. optB88-vdW is close kin to rev-vdW-DF2, so their agreement shows little, and RPBE has no dispersion, so it binds large fragments too weakly. A star marks what is adsorbed. Each fragment is alone in its cell on a clean face, where a film that grows is crowded and rough. Energies are electronic, with no zero-point energy unless they say so. The slab is Al32Co32, with its lowest 32 atoms held, in a cell of 0.91 nm² by 25 Å, with a dipole correction. Its k-mesh is 2×2 shifted for structures and 3×3 shifted for energies, which are extrapolated from a Gaussian smearing of 0.2 eV. Each energy had a search for lower electronic states. rev-vdW-DF2's also tested for a magnet, and the other methods have spin only where it found one. Wavenumbers are with the slab held still, so by the reduced mass the stretch of a bond to one of its atoms is too low, by up to about half where that atom is much the lighter. Reactants and products are each at their lowest found, and apart, from runs that aren't among those timed here. Free molecules and solids were relaxed in rev-vdW-DF2 too, in cells and meshes of their own, and each method has one cutoff for them and the slab. Atoms count as bonded within 1.22 times the sum of their covalent radii plus 0.1 Å, and hollows of different stacking aren't told apart.", "search": "The learned potential PET-MAD began 18 scans and 40 guesses with the bonds half made, and refined the lowest, which it also tried at 24 other places. Another learned potential climbed from 32 copies of the lowest tops. DFT tried 4 of the lowest paths, and a lower one may exist. Moves between sites and conformers are taken to be faster than the step. One calculator jumped between all these structures, which is the likely cause of any warning on its trajectory's energy.", "known_errors": ["Against 15 barriers of small molecules on Ru, Rh, Ir and NiAl, derived from measurements (three are those of functionals that match molecular beams, one of them RPBE), the mean absolute error was 0.41 eV (46% of the mean size) in rev-vdW-DF2, 0.50 (55%) in r²SCAN+rVV10, 0.35 (39%) in optB88-vdW and 0.16 (18%) in RPBE. On average rev-vdW-DF2 put the 7 from the gas 0.56 eV (77%) too low, the 5 splittings on the surface 0.29 eV (31%) too low and the 3 recombinations 0.28 eV (22%) too high. In rev-vdW-DF2, 29 differences between them of over 0.2 eV (0.87 on average) were 58% off, and 86% had the right sign. So rev-vdW-DF2 missed our pass mark (0.2 eV and 25%, with differences under 50% off and 85% right in sign). RPBE met it. Trends between faces are barely tested. No measured case had a halogen, a precursor or a large ligand, or was on Mo or a silicide.", "In all 26 whole reactions that were checked against tabulated enthalpies (of metal halides, carbonyls and RuO₄), all four methods put the way from the gaseous precursor to the film too far uphill, by a mean 1.6 to 1.9 eV a molecule (47% to 57% of the mean size). Their spread doesn't show this error, and how it's shared among the steps is unknown.", "A random 162 steps were searched again on PET-MAD alone, about three times as hard and from another seed. In rev-vdW-DF2 its top was over 0.1 eV lower (about 14% of a typical barrier) in 24, and that much higher in 11. Only 10 of the lower ones were converged saddles that lead to the products, and those were at most 0.5 eV lower.", "As a test of the program alone, VASP made r²SCAN+rVV10 single points on the same structures for 1099 steps of smaller fragments without spin. Its barriers differed from our DFT code's by a mean 0.004 eV (0.6% of their mean size), and by at most 0.03."], "outcome": "The top is a saddle that was converged on DFT's forces, with a negative curvature along its mode. DFT relaxations from its two sides gave the structures before and after it. Those could stop at 0.05 eV/Å, so either may be a shelf and no true minimum.", "top_above_the_reactants_eV": {"rev-vdW-DF2": 0.66, "r²SCAN+rVV10": 0.6, "optB88-vdW": 0.69, "RPBE": 0.66, "range": "0.09 eV, 14% of their mean size (0.09 eV without RPBE)"}, "top_above_the_free_molecule_eV": {"rev-vdW-DF2": -1.15, "r²SCAN+rVV10": -1.5, "optB88-vdW": -1.1, "RPBE": 0.12, "range": "1.62 eV, 167% of their mean size (0.40 eV without RPBE)", "signs": "differ, but only by RPBE's"}, "reaction_energy_eV": {"rev-vdW-DF2": 0.63, "r²SCAN+rVV10": 0.53, "optB88-vdW": 0.65, "RPBE": 0.6, "range": "0.12 eV, 20% of their mean size (0.12 eV without RPBE)", "signs": "agree"}, "rates": {"about": "By transition-state theory, at kT/h over the highest in free energy of the top and the two sides, with no tunnelling, diffusion or count of equivalent paths. Where two fragments meet, a constant is per site, and is to be multiplied by both coverages. The adsorbate's atoms vibrate harmonically on a rigid slab, with imaginary modes and those under 50 cm⁻¹ raised to that, which understates the entropy of what is loosely bound.", "°C": [200, 300, 400], "forward": {"rev-vdW-DF2_zero_point_change_to_the_top_eV": -0.04, "rev-vdW-DF2_prefactor_over_the_top_at_300_°C_per_s": "2.0e+13", "log10_rate_constant_per_s": {"rev-vdW-DF2": [6.6, 7.8, 8.7], "r²SCAN+rVV10": [7.2, 8.3, 9.1], "optB88-vdW": [6.3, 7.5, 8.4], "RPBE": [6.7, 7.9, 8.7], "range": [0.9, 0.8, 0.7], "range_without_RPBE": [0.9, 0.8, 0.7]}}, "backward": {"rev-vdW-DF2_zero_point_change_to_the_top_eV": -0.02, "rev-vdW-DF2_prefactor_over_the_top_at_300_°C_per_s": "4.3e+12", "log10_rate_constant_per_s": {"rev-vdW-DF2": [12.4, 12.5, 12.5], "r²SCAN+rVV10": [12.0, 12.1, 12.2], "optB88-vdW": [12.4, 12.4, 12.5], "RPBE": [12.2, 12.3, 12.4], "range": [0.4, 0.4, 0.3], "range_without_RPBE": [0.4, 0.4, 0.3]}}, "from_the_gas": {"about": "Of an ideal gas that is trapped at every collision, and then either leaves or takes this step, on 15 sites a nm².", "collisions_per_site_and_s_at_10_Pa": [7900.0, 7200.0, 6600.0], "log10_chance_per_collision": {"rev-vdW-DF2": [0.0, 0.0, 0.0], "r²SCAN+rVV10": [0.0, 0.0, 0.0], "optB88-vdW": [0.0, 0.0, 0.0], "RPBE": [-7.2, -6.9, -6.6], "range": [7.2, 6.9, 6.6], "range_without_RPBE": [0.0, 0.0, 0.0]}}}, "in_rev-vdW-DF2": {"apart": {"Al(C2H5)2F*": "Al to 2 Al and 2 Co; C to 1 Co; F to 1 Al", "Al(C2H5)2*": "Al to 2 Al and 2 Co; C to 1 Co", "F*": "F to 1 Al and 1 Co"}, "along_the_path": {"before": {"eV_against_the_top_on_the_structures_mesh": -0.65, "parting_Al1–F16_Å": 1.84, "bonded": "Al to 2 Al and 2 Co; C to 1 Co; F to 1 Al"}, "top": {"eV_against_the_top_on_the_structures_mesh": 0.0, "parting_Al1–F16_Å": 2.81, "bonded": "Al to 2 Al and 2 Co; C to 1 Co; F to 1 Al"}, "after": {"eV_against_the_top_on_the_structures_mesh": -0.29, "parting_Al1–F16_Å": 2.94, "bonded": "Al to 2 Al and 2 Co; C to 2 Co; H to 1 Co; F to 1 Al and 1 Co"}}, "at_the_top": {"bonds_to_the_slab_Å": {"Al1–Co(s)": [2.31, 2.46], "Al1–Al(s)": [2.74, 2.84], "C9–Co(s)": [2.12], "F16–Al(s)": [1.81]}, "own_bonds_Å": {"Al1–C2": 1.97, "C2–C5": 1.53, "Al1–C9": 2.49, "C9–C12": 1.54}, "bader_charge_e": -0.19, "bader_charges_e": {"Al1": 1.76, "C2": -0.66, "C5": 0.04, "C9": -0.36, "C12": 0.01, "F16": -0.87}, "work_function_eV": {"clean": 5.0, "with_it": 4.46}, "d_band_centre_of_the_bonded_atoms_when_clean_eV": -0.72, "largest_move_of_a_slab_atom_Å": 0.28, "wavenumbers_cm-1": "76i 29i 43 69 86 105 113 129 152 183 197 217 230 248 322 375 415 542 589 610 882 907 939 942 955 990 1148 1172 1188 1214 1362 1372 1384 1394 1412 1430 1449 1458 2720 2876 2891 2913 2930 2940 2951 2962 2983 3000", "structure_Å": "Al1 0.00 0.00 1.81; C2 -0.15 -0.53 3.70; H3 -0.45 -1.59 3.62; H4 -1.02 -0.01 4.15; C5 1.09 -0.40 4.60; H6 1.96 -0.89 4.15; H7 1.35 0.66 4.78; H8 0.92 -0.86 5.59; C9 1.33 2.09 2.07; H10 2.16 2.83 1.94; H11 1.85 1.31 2.67; C12 0.26 2.78 2.93; H13 -0.67 2.20 3.05; H14 -0.05 3.74 2.48; H15 0.65 3.00 3.94; F16 2.16 -1.77 1.48; Al(s) 1.79 -0.90 -0.06; Al(s) -1.56 1.43 -0.07; Co(s) -0.69 -0.90 -0.20; Co(s) 0.96 1.46 0.08"}}, "notes": ["Past the top further bonds part, to give Al(C2H5)* + C2H5* + F*, so the path doesn't end at the equation's products, and any backward rate follows only from detailed balance.", "No barrier was sought between the gas and its adsorbed state."], "run_times": ["a search for a fragment's poses with the learned potential PET-MAD (80 atoms): 555 s on 16 vCPUs (AMD EPYC).", "a search for a step's saddles with the learned potential PET-MAD (80 atoms): 763 s on 16 vCPUs (Intel Xeon).", "rev-vdW-DF2 search for a saddle and its ends in our DFT code, with the learned potential PET-MAD choosing the steps, 2 runs (80 atoms): 464 to 699 s each on 16 vCPUs (AMD EPYC, Intel Xeon).", "rev-vdW-DF2 relaxation of a slab in our DFT code (64 atoms): 17 s on 16 vCPUs (AMD EPYC).", "rev-vdW-DF2 single point on a slab in our DFT code, with a search for lower electronic states, 3 runs (64 to 80 atoms): 11 to 513 s each on 16 vCPUs (AMD EPYC, Intel Xeon).", "r²SCAN+rVV10 single point on a slab in our DFT code, with a search for lower electronic states, 2 runs (64 to 80 atoms): 66 to 132 s each on 16 vCPUs (AMD EPYC).", "optB88-vdW single point on a slab in our DFT code, with a search for lower electronic states, 2 runs (64 to 80 atoms): 23 to 35 s each on 16 vCPUs (AMD EPYC).", "RPBE single point on a slab in our DFT code, with a search for lower electronic states, 2 runs (64 to 80 atoms): 18 to 23 s each on 16 vCPUs (AMD EPYC).", "searches for saddles and their ends with a learned potential, and not DFT (80 atoms): 8 s on one shared H100.", "rev-vdW-DF2 force constants of an adsorbate by finite differences in our DFT code, 3 runs (80 atoms): 315 to 418 s each on 16 vCPUs (AMD EPYC, Intel Xeon)."]}